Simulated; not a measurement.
{"formula": "C10H16O2", "space_group": "Cc", "property": "effective masses", "method": {"name": "r²SCAN+rVV10 without spin–orbit coupling or phonons, as the bare bands' conductivity masses, averaged over each edge's carriers at 300 K", "program": "The DFT code and BoltzTraP2 26.3.1"}, "notes": ["A carrier's mass is the harmonic mean over directions.", "The distance to the next band is the least at one k-point, among the states within 0.1 eV of the edge.", "A density-of-states mass gives the effective density of states at 300 K, and can lie under the conductivity mass where a band isn't parabolic.", "Values are capped at 50 mₑ. A heavier mass is only rough, and the interpolation's noise can make it far too light.", "Coordinates of k are in the reciprocal axes of the conventional cell.", "The remaining notes are on the crystal's structure and ground state.", "In a crystal of molecules, the gap in r²SCAN+rVV10 was typically 35 to 45% narrower than by G₀W₀ in our tests."], "values": {"electron_mass_mₑ": 11, "electron_masses_by_direction_mₑ": {"along c": 5.1, "along b": 16, "normal to the bc plane": "over 50"}, "electron_density_of_states_mass_mₑ": 12, "effective_density_of_conduction_states_at_300_K_per_cm3": 9.9e+20, "conduction_bottom_at": "Γ", "distance_to_the_next_conduction_band_eV": 0.0, "hole_mass_mₑ": 13, "hole_masses_by_direction_mₑ": {"along b": 9.2, "at 3° from the normal to the bc plane": 11, "at 3° from c": 38}, "hole_density_of_states_mass_mₑ": 11, "effective_density_of_valence_states_at_300_K_per_cm3": 9.3e+20, "valence_top_at": "near k = (0, 0.44, 0)", "distance_to_the_next_valence_band_eV": 0.03}, "structure": {"cell": {"a": 16.538, "b": 5.752, "c": 10.783, "beta": 125.23}, "sites": [["C", "4a", 0, 0.005, 0], ["C", "4a", 0.0429, 0.098, 0.9168], ["C", "4a", 0.0528, 0.2179, 0.586], ["C", "4a", 0.1539, 0.1371, 0.0275], ["C", "4a", 0.1637, 0.1779, 0.6963], ["C", "4a", 0.2116, 0.0807, 0.6209], ["C", "4a", 0.2138, 0.2578, 0.5173], ["C", "4a", 0.3185, 0.2878, 0.5645], ["C", "4a", 0.3217, 0.0191, 0.7374], ["C", "4a", 0.3722, 0.0708, 0.6576], ["H", "4a", 0.0093, 0.1373, 0.0808], ["H", "4a", 0.0078, 0.2629, 0.8611], ["H", "4a", 0.0246, 0.2797, 0.6504], ["H", "4a", 0.0277, 0.0244, 0.328], ["H", "4a", 0.0402, 0.3558, 0.5068], ["H", "4a", 0.1674, 0.2721, 0.1092], ["H", "4a", 0.1755, 0.0439, 0.7787], ["H", "4a", 0.1802, 0.4624, 0.8111], ["H", "4a", 0.1859, 0.2029, 0.9696], ["H", "4a", 0.3216, 0.3229, 0.4682], ["H", "4a", 0.3304, 0.1617, 0.2743], ["H", "4a", 0.3529, 0.1302, 0.8373], ["H", "4a", 0.347, 0.4433, 0.6374], ["H", "4a", 0.3599, 0.0722, 0.0813], ["H", "4a", 0.4204, 0.4738, 0.9209], ["H", "4a", 0.452, 0.0964, 0.7363], ["O", "4a", 0.1419, 0.3552, 0.4089], ["O", "4a", 0.2152, 0.3848, 0.7743]], "relaxed_in": "r²SCAN+rVV10", "starting_structure": "a measured one from the Crystallography Open Database"}, "ground_state": {"method": "r²SCAN+rVV10", "program": "dft", "energy_above_hull_meV_per_atom": 105, "magnetic_order": "none"}, "notes_on_the_results": {"notes": ["Electrons, whose edge lies at Γ: 5.10 mₑ along c, 16.5 along b and 190 normal to the bc plane, with a harmonic mean of 11.4. Their density-of-states mass, with all bands and valleys, is 11.6 mₑ. At the edge's own wavevector, the next band lies 0.16 eV higher. Among the states within 0.1 eV of the edge, that vertical distance falls to zero.", "The remaining notes are on the crystal's structure and ground state.", "Its volume ends 6% smaller than in the measured structure from which it began. The calculation leaves out thermal and zero-point expansion."], "on_the_method": {"known_error": "We have no test on crystals of molecules or on bands as narrow as its electrons' and holes', whose masses depend strongly on the functional, and whose real carriers often hop as small polarons."}}, "run_times": {"this_property": ["r²SCAN+rVV10 single point with band energies, 6 runs (56 atoms, 30 k-points): from 11 s (bands at 2 k-points) to 1.9 min (bands at 320 k-points) on 16 vCPUs (Intel Xeon), summing to 5.7 min.", "BoltzTraP2, band interpolation and Boltzmann transport (56 atoms, 4 bands, 227 irreducible k-points): 3 s on 4 vCPUs (AMD EPYC).", "Together these used 91 vCPU-minutes."]}}